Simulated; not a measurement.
{"formula": "SrAs2O6", "space_group": "P-31m", "property": "point defect", "of": {"defect": "Ni on As's site"}, "method": {"name": "HSE06 supercell at one k-point, with the atoms held where r²SCAN left them after a search in PBEsol, and corrected for its size", "program": "VASP 6.6.1, with our DFT code for the band gap and the permittivities, and pydefect 0.10.1 for the correction", "known_error": "Twelve levels of V to Ni in five semiconductors, none an oxide or halide, lay 0.2 eV too near the valence band on average and up to 0.75; it binds localised holes less deeply than our study in r²SCAN, by up to 2 eV in the widest gaps."}, "notes": ["Charges from +1 to −3 were calculated, in a supercell of 72 atoms whose images lie 9.7 Å apart. There, at one mean-value k-point, away from Γ, VASP relaxed 19 defect structures with PBEsol, and then, with r²SCAN, the best at each charge that the defect held. A relaxation stops, often at its first step in the second functional, once it is predicted to gain under 4 meV more in the first or 8 meV in the second, and that gain is counted. One that runs out of steps may have up to 50 meV left. The size correction (after Kumagai and Oba) uses a static permittivity of 6.9 to 11.0 by axis.", "Where Ni has a partly filled d or f shell, its levels are less sure, since its structures and spins come from semilocal functionals, and a hybrid too can misplace such a shell.", "Only the nearest neighbours are listed, so longer bonds may be left out.", "The remaining notes are on the crystal's structure and ground state.", "The gap in r²SCAN is typically 20 to 30% too narrow, by our tests."], "caution": "Some of these results are doubtful; see the notes after them.", "structure": {"cell": {"a": 4.871, "c": 5.461}, "sites": [["Sr", "1a", 0, 0, 0], ["As", "2d", "1/3", "2/3", 0.5], ["O", "6k", 0.3829, 0, 0.31]], "relaxed_in": "r²SCAN", "starting_structure": "a calculated one from the Materials Project"}, "values": {"host_band_gap_eV": 5.59, "stable_charges": null, "transition_levels": [{"charges": "+1/0", "above_valence_band_eV": null, "below_conduction_band_eV": null}, {"charges": "0/-1", "above_valence_band_eV": 1.2, "below_conduction_band_eV": 4.39}, {"charges": "-1/-2", "above_valence_band_eV": 3.86, "below_conduction_band_eV": 1.73}, {"charges": "-2/-3", "above_valence_band_eV": 4.7, "below_conduction_band_eV": 0.89}]}, "ground_state": {"method": "r²SCAN", "program": "our DFT code", "energy_above_hull_meV_per_atom": 0, "magnetic_order": "none"}, "notes_on_the_results": {"notes": ["VASP then ran HSE06 on six of the defect's structures and on the perfect cell, with the atoms held. Those are the states that were stable in r²SCAN or might become so, with any other spin that lay lowest in PBEsol but that neither of the two could hold, and the hybrid hasn't tested any other charge. The valence-band top is the perfect cell's highest level, moved by r²SCAN's step from its k-point to the true top, and the gap of 5.6 eV is HSE06's by our DFT code.", "The study in r²SCAN has these doubts. At a charge of +1 the second hole comes out 1.33 eV less deep than the first, but from plain r²SCAN, which tends to spread such carriers. So that charge may well lie lower, and its energy and levels aren't settled. By this method a hole also traps itself in the perfect crystal, by 0.89 eV, so no more than the rest of its depth binds it to the defect. The hybrid ran only on its structures, so a level beside a charge of +1 isn't settled here either.", "As the Fermi level rises through the gap, the defect's charge seems to go from +1 to 0, then −1, then −2, then −3. (+1/0) isn't settled, and came out 0.30 eV above the valence-band top and 5.29 eV below the conduction-band bottom. (0/−1) lies 1.20 eV above the valence-band top and 4.39 eV below the conduction-band bottom. (−1/−2) lies 3.86 eV above the valence-band top and 1.73 eV below the conduction-band bottom. (−2/−3) lies 4.70 eV above the valence-band top and 0.89 eV below the conduction-band bottom.", "Counting from the valence-band top, the study from r²SCAN's energies, in the same gap, has (+1/0) unsettled at 0.67 eV; (0/−1) at 2.00 eV; (−1/−2) at 4.42 eV; (−2/−3) at 5.17 eV. That study's energy at a charge of 0 isn't plain r²SCAN's, whose self-interaction tends to spread a carrier. The trapped hole's energy is taken from its orbital, as calculated in the same structure without that carrier. Not all of that study's levels are settled.", "At a charge of −3, with two unpaired electrons and 85% of the atoms' spin on one Ni, it has 6 O at 2.01 Å, where As had 6 O at 1.84 Å. At a charge of −2, with one unpaired electron and 77% of the atoms' spin on one Ni, it has 6 O at 1.85 to 2.03 Å, where As had 6 O at 1.84 Å. At a charge of −1, it has 6 O at 1.86 Å, where As had 6 O at 1.84 Å. At a charge of 0, with one unpaired electron and 64% of the atoms' spin on one O and one Ni, it has 6 O at 1.80 to 1.88 Å, where As had 6 O at 1.84 Å. At a charge of +1, with two unpaired electrons and 72% of the atoms' spin on six O, it has 6 O at 1.84 Å, where As had 6 O at 1.84 Å.", "At a charge of 0, HSE06 leaves a force of 0.7 eV/Å, net of any in the perfect cell, on an atom, so that state might gain up to some tenths of an eV by relaxing. With self-interaction taken out, the study in r²SCAN traps a hole 2.00 eV from the valence-band top, at a charge of 0. Methods can differ by half an eV or more on such a carrier, even on one structure.", "In the study in r²SCAN, the last electron at a charge of −3 is bound hardly more deeply, if at all, than one that traps itself in the perfect crystal, which gains 0.39 eV with its self-interaction avoided. So it may belong or pass to the host, and that charge may not be stable. HSE06 often makes so wide a gap too narrow, by a few tenths of an eV or, in the widest, by over 2 eV, so levels may lie further from one edge or both than is given, and one just inside the true gap may be missed.", "Another form of this crystal is 1 meV per atom lower, so this one may be unstable to a distortion that this supercell can't hold."]}, "run_times": {"this_property": ["Our DFT code, r²SCAN single point (9 atoms, 96 k-points): 3 s on 4 vCPUs (AMD EPYC 9R45).", "Our DFT code, HSE06 single point with band energies (9 atoms, 4×4×4 k-mesh, bands at 5 k-points): 32 s on 16 vCPUs (Intel Xeon).", "Our DFT code, r²SCAN single point with band energies (9 atoms, 6×6×6 k-mesh, bands at 4 k-points): 6 s on 4 vCPUs (Intel Xeon).", "Our DFT code, r²SCAN DFPT Γ-point phonons, permittivity and Born charges with their ground state (9 atoms, 96 k-points, further k-points of its own for the field's response): 12 s on 16 vCPUs (AMD EPYC).", "pydefect, finite-size charge corrections, 33 runs: 2 to 5 s each on 4 vCPUs, summing to 82 s.", "Its runs, timed or not, include those on the perfect crystal, and the semilocal search for the defect's structures."]}}